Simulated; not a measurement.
{"formula": "KLiTeI6", "space_group": "P312", "property": "refractive index and optical absorption", "method": {"name": "r²SCAN+rVV10 by independent particles, moved to HSE06's gap, without excitons, local fields, phonons or spin–orbit coupling", "program": "dft", "known_error": "In our tests on 54 crystals with direct gaps over 1.2 eV, it missed the refractive index measured below the gap by 3% on average, while Abbe numbers were about a quarter too high, and absorption near the edge was often only half the measured."}, "notes": ["If p, d or f levels of Te and I form a band edge, spin–orbit coupling mixes them, which can brighten a weak or forbidden transition, though not one that parity forbids.", "The onsets share the error of HSE06's gap. In our tests on 150 semiconductors to which it gave 1 to 4 eV, HSE06 missed the measured gap by 0.3 eV on average, and was up to about 1 eV too narrow in ionic ones.", "Coordinates of k are in the reciprocal axes of the conventional cell.", "The remaining notes are on the crystal's structure and ground state.", "The gap of a halide in r²SCAN+rVV10 is typically 25 to 35% too narrow, by our tests.", "With spin–orbit coupling a gap in r²SCAN+rVV10 is usually too narrow, so it needn't be nearer the real one than the gap without."], "caution": "Some of these results are doubtful; see the notes after them.", "structure": {"cell": {"a": 7.582, "c": 7.431}, "sites": [["K", "1a", 0, 0, 0], ["Li", "1d", "1/3", "2/3", 0.5], ["Te", "1f", "2/3", "1/3", 0.5], ["I", "6l", 0.0018, 0.3693, 0.7301]], "relaxed_in": "r²SCAN+rVV10", "starting_structure": "a calculated one from the Alexandria database"}, "values": {"refractive_index_at_long_wavelengths": 2.46, "electronic_permittivity": 6.04, "refractive_index_at_589_nm": 2.93, "refractive_index_at_589_nm_by_polarisation": {"across c": 2.99, "along c": 2.8}, "birefringence_at_long_wavelengths": 0.083, "birefringence_at_589_nm": 0.199, "abbe_number": null, "onset_of_direct_absorption_at_1_per_μm_eV": 2.5, "onset_above_band_gap_eV": 0.02, "onset_of_direct_absorption_at_10_per_μm_eV": 2.62, "direct_absorption_at_589_nm_per_μm": 0, "efficiency_of_an_ideal_solar_cell_0.5_μm_thick_by_direct_absorption_percent": 12.4}, "ground_state": {"method": "r²SCAN+rVV10", "program": "dft", "energy_above_hull_meV_per_atom": 55, "magnetic_order": "none"}, "notes_on_the_results": {"notes": ["Every transition is moved up by 0.44 eV, which makes the least direct gap 2.50 eV, as in HSE06. That is also its band gap, to within 0.02 eV.", "The transition across r²SCAN+rVV10's least direct gap, at a point near k = (0.23, 0.23, 0.26), is weak: its Kane energy 2|p|²/m is 0.36 eV, as a mean over polarisations (0.54 across c and 0.02 along c). The first transition at that point whose mean Kane energy is 1 eV or more lies 0.17 eV higher.", "The polarisations' onsets lie close together: their spread, from where one reaches 1 per μm to where all do, is 0.07 eV.", "Up to 10 eV, the mean ε₂, smoothed by 0.1 eV, has peaks of 13 at 3.0 eV, 12 at 3.7 eV and 6.6 at 7.7 eV.", "The mean index rises by 0.9369 from 656 to 486 nm, for an Abbe number of 2.1, which doesn't count, since the crystal absorbs at or near those wavelengths.", "Sunlight (AM1.5G) offers 6.4 mA/cm² above the band gap of 2.48 eV, of which a film 500 nm thick on a mirror, with no reflection at its front, absorbs 6.2. With only the radiative loss of a perfect absorber with that gap, a film's efficiency would be 12.4%.", "Spin–orbit coupling, which is left out, narrows the least direct gap by 0.47 eV, and may move the onsets by as much. The absorption at 589 nm could then be much stronger. A solar cell's efficiency could be far from this one."]}, "run_times": {"this_property": ["HSE06 single point with band energies (9 atoms, 3×3×3 k-mesh, bands at 7 k-points): 39 s on 16 vCPUs (Intel Xeon).", "r²SCAN+rVV10 single point with independent-particle optics (9 atoms, 4×4×4 k-mesh, 127 bands, k·p interpolation between the k-points): 79 s on 4 vCPUs (Intel Xeon).", "r²SCAN+rVV10 single point with independent-particle optics (9 atoms, 4×4×4 k-mesh, 1 k-point for the optics, 21 empty bands): 48 s on 4 vCPUs (Intel Xeon).", "Together these used 19 vCPU-minutes."]}}